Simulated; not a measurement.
{"formula": "NaLi3SiO4", "space_group": "I4_1/a", "property": "point defect", "of": {"defect": "Na vacancy"}, "method": {"name": "HSE06 supercell at one k-point, with the atoms held where r²SCAN left them after a search in PBEsol, and corrected for its size", "program": "VASP 6.6.1, with our DFT code for the band gap and the permittivities, and pydefect 0.10.1 for the correction", "known_error": "This sort of defect wasn't checked systematically, but donors' levels deeper than 0.1 eV were 0.3 eV from measured ones on average, and anion vacancies' 0.5 eV; it binds localised holes less deeply than our study in r²SCAN, by up to 2 eV in the widest gaps."}, "notes": ["Charges from +1 to −1 were calculated, in a supercell of 72 atoms whose images lie 9.9 Å apart. There, at one mean-value k-point, away from Γ, VASP relaxed seven defect structures with PBEsol, and then, with r²SCAN, the best at each charge that the defect held. A relaxation stops, often at its first step in the second functional, once it is predicted to gain under 4 meV more in the first or 8 meV in the second, and that gain is counted. One that runs out of steps may have up to 50 meV left. The size correction (after Kumagai and Oba) uses a static permittivity of 7.4 to 8.1 by axis.", "Only the nearest neighbours are listed, so longer bonds may be left out.", "The remaining notes are on the crystal's structure and ground state.", "The gap in r²SCAN is typically 20 to 30% too narrow, by our tests."], "caution": "Some of these results are doubtful; see the notes after them.", "structure": {"origin_choice": 2, "cell": {"a": 10.731, "c": 12.571}, "sites": [["Na", "16f", 0.2214, 0.0136, 0.4046], ["Li", "16f", 0.0003, 0.385, 0.3212], ["Li", "16f", 0.0201, 0.092, 0.056], ["Li", "16f", 0.03, 0.0895, 0.5632], ["Si", "16f", 0.0383, 0.0691, 0.8054], ["O", "16f", 0.0397, 0.3982, 0.9138], ["O", "16f", 0.0519, 0.4234, 0.7009], ["O", "16f", 0.0829, 0.4235, 0.1834], ["O", "16f", 0.0951, 0.4138, 0.453]], "relaxed_in": "r²SCAN", "starting_structure": "a measured one from the Crystallography Open Database"}, "values": {"host_band_gap_eV": 6.47, "stable_charges": [0, -1], "further_charges_may_be_stable": true, "transition_levels": [{"charges": "0/-1", "above_valence_band_eV": 0.65, "below_conduction_band_eV": 5.83}]}, "ground_state": {"method": "r²SCAN", "program": "our DFT code", "energy_above_hull_meV_per_atom": 0, "magnetic_order": "none"}, "notes_on_the_results": {"notes": ["VASP then ran HSE06 on two of the defect's structures and on the perfect cell, with the atoms held. Those are the states that were stable in r²SCAN or might become so, and the hybrid hasn't tested any other charge. The valence-band top is the perfect cell's highest level, moved by r²SCAN's step from its k-point to the true top, and the gap of 6.5 eV is HSE06's by our DFT code.", "As the Fermi level rises through the gap, the defect's charge goes from 0 to −1. (0/−1) lies 0.65 eV above the valence-band top and 5.83 eV below the conduction-band bottom. No positive state was found to be stable in the gap (but no starting structure put a second hole into the first one's distortion).", "Counting from the valence-band top, the study from r²SCAN's energies, in the same gap, has (0/−1) at 1.73 eV. That study's energy at a charge of 0 isn't plain r²SCAN's, whose self-interaction tends to spread a carrier. The trapped hole's energy is taken from its orbital, as calculated in the same structure without that carrier.", "At a charge of −1, one Na atom nearby moves 1.3 Å, to lie between two empty sites, and then has 5 O at 2.32 to 2.73 Å and 3 Li at 2.72 to 2.80 Å. At a charge of 0, with one unpaired electron and 88% of the atoms' spin on two O, its 6 nearest O (at first 2.41 to 2.74 Å away) move about 0.1 Å outwards, and its 3 nearest Li (at first 2.82 to 2.93 Å away) move about 0.15 Å inwards.", "With self-interaction taken out, the study in r²SCAN traps a hole 1.73 eV from the valence-band top, at a charge of 0. Methods can differ by half an eV or more on such a carrier, even on one structure.", "HSE06 often makes so wide a gap too narrow, by a few tenths of an eV or, in the widest, by over 2 eV, so levels may lie further from one edge or both than is given, and one just inside the true gap may be missed."]}, "run_times": {"this_property": ["Our DFT code, r²SCAN single point (72 atoms, 16 k-points): 7 s on 16 vCPUs (AMD EPYC).", "Our DFT code, HSE06 single point with band energies (72 atoms, 2×2×2 k-mesh, bands at 2 k-points): 4.9 min on 16 vCPUs (AMD EPYC).", "Our DFT code, r²SCAN single point with band energies (72 atoms, 3×3×3 k-mesh, bands at 4 k-points): 11 s on 16 vCPUs (AMD EPYC).", "Our DFT code, r²SCAN DFPT Γ-point phonons, permittivity and Born charges with their ground state (72 atoms, 16 k-points, further k-points of its own for the field's response): 4.5 min on 16 vCPUs (AMD EPYC).", "pydefect, finite-size charge corrections, 17 runs: 2 to 4 s each on 4 vCPUs, summing to 52 s.", "Its runs, timed or not, include those on the perfect crystal, and the semilocal search for the defect's structures."]}}